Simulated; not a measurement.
{"property": "core-level binding energies and their shifts (XPS)", "molecule": "disilazane", "molecule_name": "disilazane", "structure_from": "One conformer of a single free molecule, which r²SCAN+rVV10 in our DFT code relaxed from the learned potential OrbMol's. Some such vapours are largely dimers, and some of these compounds may never have been made.", "definition": "A binding energy is the energy that takes one electron out of that atom's core shell, with the other electrons relaxed and the nuclei held, as in the main line of an X-ray photoelectron spectrum (XPS). It counts from the vacuum level. A shift is this line less the other, so that a positive one is a higher binding energy. Its initial-state part is the change in the depth of the shell's Kohn–Sham level without a hole, and its final-state part is the rest, which is negative where the hole is better screened. Satellites, multiplets and vibrations are left out.", "method": "Plane-wave PAW DFT in VASP 6.6.1, in r²SCAN, HSE06, RPBE and PBEsol, all on that one structure, with a cutoff of 450 eV, real-space projectors, Gaussian smearing of 0.05 eV and a cube 16 Å wide, with the Coulomb kernel cut off. The PAW files are Si_GW, N_GW and H. Each energy is the difference of two self-consistent total energies, with and without the hole (ΔSCF). The hole is spherical and has no spin, and the rest of the core is frozen. The runs have no spin. The electron leaves the molecule. With a hole the bands' fillings are held, with few or no empty bands, so VASP's warnings of too few bands and of their order are expected. The energy is minimised until a step gains under 3 meV, or for at most 40 steps (twice, if those still gain over 30), in PBEsol from the ground state's orbitals, and then in each other functional from the last one's. That aims at the state which grows out of the ground state, though where the hole pulls an empty level down, electrons can drift into it. Charges are Bader's, from critic2, and count the hole's own. They're only a rough guide to a shift, since a hole makes its atom's basin swell, and the border between two atoms of one element moves easily.", "scale": "The calculation gives only differences, so each functional is made to match one measured line of each element, which no shift depends on: Si 2p3/2 at 107.1 eV in SiH4 gas (our estimate from the 107.3 eV that Ozaki et al., 2016 give for Si 2p, which we take for the doublet's centre); N 1s at 405.52 eV in NH3 gas (as given by Jana and Herbert, 2023).", "known_errors": "Our lab check was on free molecules. r²SCAN missed 90 measured shifts between two gases or two atoms of one by 0.14 eV on average, or 7% of their mean size (HSE06 by 0.16 eV, RPBE by 0.21 eV and PBEsol by 0.17 eV), and by 0.8 at most, and had the right sign in 86 of the 86 of 0.2 eV or more. That met our own marks. On the molecules by which we chose the PAW files, r²SCAN's shifts differed on average from those of all-electron PySCF, whose whole core relaxes, by 0.18 eV for Si (7%; 6 molecules; 0.11 eV in the final-state part alone) and 0.04 eV for N (1%; 8 molecules; 0.02 eV in the final-state part alone). A line also depends on its structure: bonds 0.02 Å shorter moved one molecule's Hf 4f by 0.22 eV.", "second_code": "PySCF repeated the shifts on the same structures, also with a spherical hole that has no spin, but always in the line's own shell, and with the whole core relaxed. Its r²SCAN has all electrons, scalar relativity (X2C), and Dyall's triple-zeta basis, with its core functions on the hole's atom. That missed 84 of our check's measured shifts by 0.14 eV on average, or 7%, where VASP's r²SCAN missed them by 0.13. Its CCSD(T) correlates the valence of a Hartree–Fock state, in which our own script holds the hole as a fixed potential. It has no relativity, and def2-TZVP, which is uncontracted on the hole's atom. That missed 59 of our check's measured shifts by 0.07 eV on average, or 3%, where VASP's r²SCAN missed them by 0.10.", "lines": [{"line": "Si 2p3/2", "atom": "Si1", "which_is": "Si bonded to 3 H and N", "atoms_like_it_with_itself": 2, "bond_lengths_ang": {"H": [1.48, 1.48, 1.49], "N": [1.72]}, "binding_energy_eV": {"r²SCAN": 107.09, "HSE06": 107.09, "RPBE": 107.03, "PBEsol": 107.05}, "shifts": [{"from": "free SiH4's Si bonded to 4 H", "eV": {"r²SCAN": -0.01, "HSE06": -0.01, "RPBE": -0.07, "PBEsol": -0.05}, "initial-state_part_in_r²SCAN_eV": 0.2, "final-state_part_in_r²SCAN_eV": -0.21}], "that_shift_in_PySCF": {"eV": {"r²SCAN": -0.08, "CCSD(T)": -0.03}}, "in_r²SCAN": {"bader_charge_without_and_with_the_hole_e": [2.73, 2.16]}}, {"line": "N 1s", "atom": "N2", "which_is": "N bonded to H and 2 Si", "atoms_like_it_with_itself": 1, "bond_lengths_ang": {"H": [1.01], "Si": [1.72, 1.72]}, "binding_energy_eV": {"r²SCAN": 404.33, "HSE06": 404.32, "RPBE": 404.26, "PBEsol": 404.42}, "shifts": [{"from": "free NH3's N bonded to 3 H", "eV": {"r²SCAN": -1.19, "HSE06": -1.2, "RPBE": -1.26, "PBEsol": -1.1}, "initial-state_part_in_r²SCAN_eV": 0.21, "final-state_part_in_r²SCAN_eV": -1.4}], "that_shift_in_PySCF": {"eV": {"r²SCAN": -1.22, "CCSD(T)": -1.22}}, "in_r²SCAN": {"bader_charge_without_and_with_the_hole_e": [-1.97, -1.54]}}], "agreement_of_the_functionals": {"shifts_whose_sign_they_agree_on": 1, "shifts_whose_sign_they_disagree_on": 0, "other_shifts_within_0.1_eV_of_zero_in_one_or_more": 1, "their_mean_span": "0.11 eV, or 19% of the shifts' mean size"}, "structure": {"about": "In Å. The atoms with lines are numbered.", "atoms": ["Si1 0.00 0.00 0.00", "N2 1.49 -0.29 0.81", "Si 3.09 0.17 0.34", "H 2.96 1.21 -0.71", "H 3.84 0.70 1.50", "H 3.87 -0.97 -0.21", "H 1.44 -0.89 1.62", "H -1.06 0.34 0.98", "H 0.21 1.13 -0.94", "H -0.48 -1.18 -0.78"]}, "run_times": ["a molecule's ground state and core hole in PySCF, in r²SCAN, 2 runs (10 atoms): 69 to 92 s each on 16 vCPUs (AMD EPYC, Intel Xeon).", "a molecule's ground state and core hole in PySCF, in CCSD(T), 2 runs (10 atoms): 65 to 83 s each on 16 vCPUs (AMD EPYC)."]}